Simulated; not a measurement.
{"formula": "WMo", "space_group": "Fd-3m", "property": "optical response and colour of a metal", "method": {"name": "r²SCAN", "program": "dft", "known_error": "In our tests on 21 metals, its reflectance near 633 nm missed the measured one by 4 percentage points in the median, but by 19 to 28 in copper, TiN and AuAl₂, and in an earlier test by 38 in VN."}, "notes": ["The spectrum is that of independent particles, without local fields or spin–orbit coupling. The free electrons' damping isn't calculated, but taken as 0.1 eV. The transitions between bands are smeared by 0.1 eV, and their lifetimes, which would smooth peaks and dips, are left out.", "A reflectance is a flat surface's at normal incidence, and the colour is that of its mirror reflection in daylight. They and ε are means over polarisations. The film is free-standing and has that mean ε, and the sunlight is AM1.5G. The sphere is far smaller than the wavelength, and a value for a range is a mean over photon energy.", "The lowest plasmon is taken as the first energy at which ε₁ rises through zero with an ε₂ under 2, or under 5 if that zero is sharp. The strongest peak of energy loss can lie far higher. Over 8 eV ε₁ often grazes zero, so the plasmon can be many eV wide, and another zero could have counted. Its energy hasn't been tested against measurement."], "structure": {"origin_choice": 2, "cell": {"a": 6.32}, "sites": [["W", "8a", 0.125, 0.125, 0.125], ["Mo", "8b", 0.375, 0.375, 0.375]], "relaxed_in": "r²SCAN", "starting_structure": "an ordered model of a disordered alloy, made by putting other elements into a structure from the Materials Project or the Crystallography Open Database and relaxing it with the learned potential PET-OMat"}, "values": {"unscreened_plasma_energy_of_free_electrons_eV": 7.49, "lowest_plasmon_eV": 10.9, "interband_onset_eV": null, "reflectance_percent": {"450 nm": 55, "550 nm": 55, "633 nm": 60, "650 nm": 60}, "permittivity_at_633_nm": {"ε1": 0.42, "ε2": 29}, "interband_ε2": {"0.5 eV": 28, "0.75 eV": 26, "1 eV": 23, "1.25 eV": 19, "1.5 eV": 21, "2 eV": 27, "3 eV": 24, "5 eV": 27}, "colour_CIELAB": {"L*": 80, "a*": 1, "b*": 1, "C*": 1}, "sunlight_absorbed_by_an_opaque_piece_percent": 36, "daylight_through_a_10_nm_film_percent": 16, "absorption_of_a_small_sphere_in_water_um2_per_um3": {"400 to 700 nm": 9.5, "700 to 1350 nm": 4.9}, "mean_interband_ε2_from_800_to_2500_nm": 22}, "ground_state": {"method": "r²SCAN", "program": "dft", "energy_above_hull_meV_per_atom": 7, "magnetic_order": "none"}, "notes_on_the_results": {"notes": ["The mean ε₁ first rises through zero at 1.48 eV, but with an ε₂ of 22 that is too damped to count as a plasmon. The lowest zero that is sharp, or has little loss, is the plasmon at 10.90 eV.", "Up to 8 eV, the mean ε₂ of the transitions between bands has local peaks of 31 at 1.9 eV and 29 at 5.1 eV. It is already over 1 at 0.3 eV, the lowest energy that is looked at, so no onset is given. A clear window, in which it stays under 1 just above the plasmon, is looked for only where the plasmon lies under 5 eV.", "Between 0.5 and 5 eV, a small sphere of it in water absorbs with its most prominent peak at 4.36 eV, where its cross-section for each volume is 22 μm² per μm³ and ε is 1.9 + 20i. The sphere's plasmon needs ε₁ near −3.5 and a small ε₂.", "The remaining notes are on the crystal's structure and ground state.", "The crystal lies 7 meV per atom above another structure of this formula, one from OQMD in space group Pm-3m."]}, "run_times": {"this_property": ["r²SCAN single point with independent-particle optics (4 atoms, 1,024 k-points, 40 empty bands): 98 s on 4 vCPUs (AMD EPYC)."]}}